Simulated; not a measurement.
{"formula": "YPdGa3", "space_group": "Pnma", "property": "orbital make-up of the electronic states", "method": {"name": "r²SCAN, with Löwdin's projections of the states", "program": "our DFT code", "known_error": "In our tests on 61 crystals, our DFT code and VASP agreed within 0.05 eV on a centre and 1 point on a share nine times in ten, but another choice of orbitals often changes a share by 10 to 60% of itself, and typically moves a centre by 0.1 eV, or by 0.3 for an early metal's d and 0.7 for a metal's p."}, "notes": ["Our DFT code projects the states on free atoms' orbitals, made orthogonal by Löwdin's method, and our own script averages over energy, so counts and shares are approximate.", "A shell's centre is the mean energy of the middle 80% of its filled states, over all its element's atoms, and its marks are the means around their 10% and 90% points. Its count includes its share of the bonds, so a formally empty shell has one too.", "Energies are from the Fermi level, and states are counted down to −12 eV, or −17 for Y 4d, Ga 4s and Ga 4p. A shell may have gaps between its marks, so its centre is a mean and needn't be a level. Weight in a distant band can pull a mark far out, and the centre too.", "Densities of states are of both spins, and are converged to about 5%, except beside narrow peaks and in dips. Those at the Fermi level are averaged over about 0.1 eV, so beside a steep edge they take in its tail.", "The rest of the states lies in shells that aren't named, such as most elements' outer s, or in no orbital, as between the atoms. Most metals' empty p shells aren't projected on, so their neighbours' counts and shares take in part of that weight.", "The d shell of Y is wide enough to take in part of the neighbours' states, so its weight in the filled states and at the Fermi level can be too high."], "caution": "The crystal's structure or ground state is in some doubt; see the notes after the results.", "values": {"filled_shells": {"Y 4d": {"electrons_per_atom": 2.1, "centre_eV": -2.31, "lower_mark_eV": -6.8, "upper_mark_eV": -0.3}, "Pd 4d": {"electrons_per_atom": 9.2, "centre_eV": -3.98, "lower_mark_eV": -5.6, "upper_mark_eV": -2.3}, "Ga 4s": {"electrons_per_atom": 1.1, "centre_eV": -6.51, "lower_mark_eV": -9.4, "upper_mark_eV": -2.1}, "Ga 4p": {"electrons_per_atom": 2.1, "centre_eV": -3.21, "lower_mark_eV": -7.7, "upper_mark_eV": -0.6}}, "states_at_the_fermi_level_per_eV_per_atom": 0.36, "mean_states_per_eV_per_atom_in_ranges_from_the_fermi_level": {"−1.5 to 0 eV": 0.47, "−0.3 to 0 eV": 0.42, "0 to 0.3 eV": 0.31, "0 to 1.5 eV": 0.27}, "shares_at_the_fermi_level_percent": {"Ga 4p": 45, "Y 4d": 36, "Pd 4d": 9, "Ga 4s": 6, "the rest": 4}, "states_at_the_fermi_level_per_eV_per_atom_of_its_element": {"Y 4d": 0.64, "Pd 4d": 0.17, "Ga 4s": 0.035, "Ga 4p": 0.27}}, "structure": {"cell": {"a": 8.216, "b": 4.219, "c": 10.692}, "sites": [["Y", "4c", 0.1951, 0.25, 0.0167], ["Pd", "4c", 0.0945, 0.25, 0.3556], ["Ga", "4c", 0.0708, 0.25, 0.5957], ["Ga", "4c", 0.367, 0.25, 0.7123], ["Ga", "4c", 0.3914, 0.25, 0.3144]], "relaxed_in": "r²SCAN", "starting_structure": "a calculated one from the Alexandria database"}, "ground_state": {"method": "r²SCAN", "program": "our DFT code", "energy_above_hull_meV_per_atom": 48, "magnetic_order": "none"}, "notes_on_the_results": {"notes": ["Within 1.5 eV of the Fermi level the density of states, per eV and atom and averaged over about 0.1 eV, is highest (0.61) at −1.40 eV. Within 1.5 eV of the Fermi level it is lowest (0.22) at +1.35 eV.", "The remaining notes are on the crystal's structure and ground state.", "Another structure of this formula, one built by analogy in space group Cmcm, lies 44 meV per atom below the crystal."]}, "run_times": {"this_property": ["Our DFT code, r²SCAN single point with density of states (20 atoms, 180 k-points, 768-point k-mesh for the density of states): 1.9 min on 16 vCPUs (Intel Xeon)."]}}